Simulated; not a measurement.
{"formula": "V2Te", "space_group": "P4/nmm", "property": "band gap", "method": {"name": "HSE06, without phonons or spin–orbit coupling", "program": "dft", "known_error": "In our tests HSE06 left no gap in two magnets that are measured to have one of about 1 eV or more."}, "notes": ["The calculation keeps the crystal's symmetry, so it could miss a gap that needs orbitals or charges to order, or atoms to pair.", "The remaining notes are on the crystal's structure and ground state.", "r²SCAN+rVV10 can give a metal moments that are too large, or that the real one lacks, and can choose the wrong order."], "caution": "Some of these results are doubtful; see the notes after them.", "values": {"band_gap_eV": 0.0}, "structure": {"origin_choice": 2, "cell": {"a": 3.237, "c": 10.495}, "sites": [["V", "2c", 0.25, 0.25, 0.0676], ["V", "2c", 0.25, 0.25, 0.8073], ["Te", "2c", 0.25, 0.25, 0.3388]], "relaxed_in": "r²SCAN+rVV10", "starting_structure": "a guess, made by putting other elements into a structure that a learned potential had relaxed, and scaling its cell"}, "ground_state": {"method": "r²SCAN+rVV10", "program": "dft", "energy_above_hull_meV_per_atom": 221, "band_gap_eV": 0.0, "band_gap_with_spin_orbit_eV": 0.0, "magnetic_order": "antiferromagnetic", "kind_of_order_is_decided_in_this_method": false}, "notes_on_the_results": {"notes": ["The moments change markedly in HSE06: one on V is 1.50 μB, against 0.50 μB in r²SCAN+rVV10.", "The remaining notes are on the crystal's structure and ground state.", "The magnetic order is undecided, since the lowest states are too close to rank with confidence."]}, "run_times": {"this_property": ["HSE06 single point with band energies (12 atoms, 98 k-points, bands at 7 k-points, spin-polarised): 17 min on 16 vCPUs (AMD EPYC).", "PBEsol+U single point, 4 runs (12 atoms, 25 k-points, spin-polarised): 8 to 29 s each on 4 vCPUs (AMD EPYC), summing to 56 s.", "PBEsol+U search for the lowest filling of the orbitals (12 atoms, 25 k-points, spin-polarised, light settings): 91 s on 4 vCPUs (AMD EPYC).", "HSE06 single point (12 atoms, 98 k-points, spin-polarised): 3.6 min on 16 vCPUs (AMD EPYC).", "Together these used 5.7 vCPU-hours."]}}